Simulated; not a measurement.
{"formula": "Na2CaP4O12", "space_group": "P4/nbm", "property": "Seebeck coefficient against doping and temperature", "of": {"carriers": "electrons"}, "method": {"name": "Boltzmann equation at a constant relaxation time, on HSE06's bands with spin–orbit coupling, as our own script fitted them to its levels and r²SCAN's", "program": "The DFT code and BoltzTraP2 26.3.1", "known_error": "In our only tests with gaps over 1 eV in r²SCAN, on three oxides and TiCoSb, whose gaps reach 2.2 eV, it fell short of all 14 measured coefficients, typically by a third. Our checks add no k-points between the lines that a note describes, so a value can occasionally be off by several times what they show, above all where many bands cross near an edge, as in a supercell."}, "notes": ["Each mass is that of one parabolic band with as many electrons and the same conductivity or Seebeck coefficient.", "The values without an axis are for grains of all orientations side by side.", "While one sign of carrier conducts, the coefficient depends on how the relaxation time changes with energy, and not on its length. The second set of values has scattering in proportion to the density of states, which in doped crystals missed measurements by more, nearly always falling short, and sometimes had the wrong sign.", "The highest power factor is sought among the dopings of 10¹⁷ to 10²¹ per cm³ that give the coefficient the carriers' own sign, and leave the Fermi level within 0.5 eV of the gap.", "Doping only moves the Fermi level in the static crystal's bands, which is crude at 10²¹ per cm³. Phonon drag and polarons are left out, and whether the crystal can be so doped or so heated isn't calculated.", "The remaining notes are on the crystal's structure and ground state.", "The gap in r²SCAN is typically 20 to 30% too narrow, by our tests."], "caution": "Some of these results are doubtful; see the notes after them.", "structure": {"origin_choice": 2, "cell": {"a": 9.645, "c": 4.95}, "sites": [["Na", "4e", 0, 0, 0], ["Ca", "2a", 0.25, 0.25, 0], ["P", "8l", 0.5319, 0.25, 0.5], ["O", "8m", 0.1369, 0.8631, 0.3712], ["O", "16n", 0.0436, 0.1889, 0.2672]], "relaxed_in": "r²SCAN", "starting_structure": "a measured one from the Crystallography Open Database"}, "values": {"net_doping_per_cm3": [1e+18, 1e+19, 1e+20, 1e+21], "seebeck_coefficient_microvolt_per_K": {"300 K": [-406, -215, -69, null], "600 K": [-496, -300, -126, null], "900 K": [-549, -352, -168, null]}, "seebeck_coefficient_with_scattering_by_density_of_states_microvolt_per_K": {"300 K": [-361, -174, -45, null], "600 K": [-449, -255, -90, null], "900 K": [-501, -304, -126, null]}, "seebeck_coefficient_by_axis_microvolt_per_K": {"a": {"300 K": [-406, -215, -69, null], "600 K": [-496, -300, -125, null], "900 K": [-549, -352, -168, null]}, "c": {"300 K": [-405, -215, -69, null], "600 K": [-496, -300, -126, null], "900 K": [-549, -353, -168, null]}}, "conductivity_over_relaxation_time_1e18_per_ohm_m_s": {"300 K": [0.055, 0.55, 5.3, null], "600 K": [0.054, 0.54, 5.2, null], "900 K": [0.052, 0.52, 5.1, null]}, "conductivity_over_relaxation_time_by_axis_1e18_per_ohm_m_s": {"a": {"300 K": [0.057, 0.57, 5.5, null], "600 K": [0.056, 0.55, 5.4, null], "900 K": [0.054, 0.54, 5.3, null]}, "c": {"300 K": [0.051, 0.51, 4.9, null], "600 K": [0.05, 0.5, 4.9, null], "900 K": [0.049, 0.49, 4.8, null]}}, "fermi_level_above_the_conduction_band_bottom_eV": {"300 K": [-0.06, 0.01, 0.15, null], "600 K": [-0.17, -0.04, 0.13, null], "900 K": [-0.3, -0.12, 0.11, null]}, "conductivity_mass_in_electron_masses": {"300 K": [0.51, 0.52, 0.53, null], "600 K": [0.52, 0.53, 0.54, null], "900 K": [0.54, 0.54, 0.55, null]}, "seebeck_mass_in_electron_masses": {"300 K": [0.5, 0.51, 0.51, null], "600 K": [0.51, 0.51, 0.51, null], "900 K": [0.51, 0.51, 0.52, null]}, "highest_power_factor_over_relaxation_time_1e10_W_per_m_K2_s": {"300 K": 3.0, "600 K": 8.2, "900 K": 15}, "doping_at_that_power_factor_per_cm3": {"300 K": 3e+19, "600 K": 9e+19, "900 K": 2e+20}, "seebeck_coefficient_at_that_power_factor_microvolt_per_K": {"300 K": -129, "600 K": -133, "900 K": -134}, "gap_of_these_bands_eV": 7.51}, "ground_state": {"method": "r²SCAN", "program": "dft", "energy_above_hull_meV_per_atom": 0, "magnetic_order": "none"}, "notes_on_the_results": {"notes": ["The bands are r²SCAN's, corrected by a fit to HSE06's own levels at 35 k-points. Near the edges the fit misses a point that is left out of it by about 2 meV, on average.", "The bands have a gap of 7.51 eV, against a gap of 6.35 eV in r²SCAN with spin–orbit coupling.", "Within 0.3 eV of their bottom, the conduction bands have minima at Γ (one valley).", "The sums count the calculated bands' states within 1.2 eV of the band edges, with BoltzTraP2's limit on the Fermi function's argument (fd._FD_XMAX) set to 60. For the second set, our script finds the mean squared velocity at each energy in bins of 0.005 meV, on up to eight randomly shifted k-meshes.", "BoltzTraP2 interpolated the bands from 314 k-points that symmetry leaves distinct, and misses further points near the edges by about 1 meV. The crystal's lattice planes lie up to 9.6 Å apart, so each k-point near a band edge was put on a line of 16 across the zone, at right angles to those planes. As a check, the sums were repeated with lines of half as many, with other random shifts. That changes the given tables of Seebeck coefficients and conductivities by 2% or less, with a coefficient's size taken as at least 86 μV/K and at most 500.", "A null Seebeck coefficient at one doping is where the Fermi level would lie over 0.5 eV beyond the gap, which wasn't calculated."]}, "run_times": {"this_property": ["r²SCAN+SOC single point with band energies, 4 runs (38 atoms, 24 k-points): from 20 s (bands at 19 k-points) to 1.7 min (bands at 41 k-points) on 16 vCPUs, summing to 3.4 min.", "Gaussian-process model of a hybrid's correction to the bands, 3 runs: 1 to 2 s each on 4 vCPUs (Intel Xeon), summing to 5 s.", "HSE06+SOC single point with band energies, 4 runs (38 atoms, 8 k-points, light settings): from 2.4 min (bands at 6 k-points) to 3.4 min (bands at 9 k-points) on 32 vCPUs (Intel Xeon), summing to 12 min.", "r²SCAN+SOC single point with band energies, 4 runs (38 atoms, 24 k-points): from 83 s (bands at 65 k-points) to 5.3 min (bands at 66 k-points) on 16 vCPUs (Intel Xeon), summing to 14 min.", "BoltzTraP2, band interpolation and Boltzmann transport, 2 runs (38 atoms, 24 bands): 36 s (314 irreducible k-points) and 40 s (158 irreducible k-points) on 4 vCPUs (AMD EPYC).", "BoltzTraP2, band interpolation and search for valleys (38 atoms, 24 bands, 58 irreducible k-points): 3 s on 4 vCPUs (AMD EPYC).", "Together these used 11 vCPU-hours."]}}